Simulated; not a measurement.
{"formula": "MnNiRhGa", "space_group": "F-43m", "property": "plasma frequency and Fermi velocity", "method": {"name": "r²SCAN", "program": "The DFT code and BoltzTraP2 26.3.1", "known_error": "In our tests on 28 metals, its plasma frequencies missed the measured ones by 13% in the median and were mostly too high, most of all in the magnets Fe and FeSn, at 1.7 and 2.6 times the measured."}, "notes": ["BoltzTraP2 interpolated the bands from 145 irreducible k-points. The sums over the Fermi surface are at 300 K, without spin–orbit coupling. The plasma frequency is Drude's, unscreened. All electrons are taken to have one mean free path λ, which isn't calculated. Correlations that make electrons heavier are left out.", "These are the figures of the magnetic order that is given, and can change much with that order.", "The remaining notes are on the crystal's structure and ground state.", "r²SCAN can give a metal moments that are too large, or that the real one lacks, and can choose the wrong order."], "structure": {"cell": {"a": 5.922}, "sites": [["Mn", "4a", 0, 0, 0], ["Ni", "4c", 0.25, 0.25, 0.25], ["Rh", "4d", 0.75, 0.75, 0.75], ["Ga", "4b", 0.5, 0.5, 0.5]], "relaxed_in": "r²SCAN", "starting_structure": "a calculated one from the Open Quantum Materials Database"}, "values": {"plasma_frequency_eV": 5.63, "rms_fermi_velocity_1e5_m_per_s": 7.65, "resistivity_times_mean_free_path_1e-16_ohm_m2": 12.8, "spin_polarisation_of_current_percent": 89}, "ground_state": {"method": "r²SCAN", "program": "dft", "energy_above_hull_meV_per_atom": 14, "magnetic_order": "ferromagnetic"}, "notes_on_the_results": {"notes": ["The mean plasma frequency is 5.47 eV for the majority spin and 1.31 eV for the minority spin, which add in squares. In these sums the two spins have 0.19 and 0.08 states per eV and atom, with root-mean-square velocities of 8.97 and 3.19 × 10⁵ m/s. With one relaxation time, the current's spin polarisation is 89%, in favour of the majority spin."]}, "run_times": {"this_property": ["r²SCAN single point with band energies, 3 runs (4 atoms, 16×16×16 k-mesh, spin-polarised): from 26 s (bands at 56 k-points) to 43 s (bands at 320 k-points) on 4 vCPUs (AMD EPYC), summing to 97 s.", "BoltzTraP2, band interpolation and Boltzmann transport, 2 runs (4 atoms, 8 bands): 12 s (56 irreducible k-points) and 15 s (145 irreducible k-points) on 4 vCPUs (AMD EPYC).", "Together these used 8.3 vCPU-minutes."]}}